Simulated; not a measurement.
{"formula": "Na3PaS4", "space_group": "Cmmm", "property": "refractive index and optical absorption", "method": {"name": "r²SCAN by independent particles, moved to HSE06's gap, without excitons, local fields, phonons or spin–orbit coupling", "program": "dft", "known_error": "In our tests on 54 crystals with direct gaps over 1.2 eV, it missed the refractive index measured below the gap by 3% on average, while Abbe numbers were about a quarter too high, and absorption near the edge was often only half the measured."}, "notes": ["If p, d or f levels of Pa form a band edge, spin–orbit coupling mixes them, which can brighten a weak or forbidden transition, though not one that parity forbids. r²SCAN misplaces the f levels of Pa, so the transitions from or to them are unreliable.", "The onsets share the error of HSE06's gap. In our three tests on gaps that end in an empty f level, HSE06 without spin–orbit coupling lay 0 to 1.1 eV above the measured optical gap.", "Coordinates of k are in the reciprocal axes of the conventional cell.", "The remaining notes are on the crystal's structure and ground state.", "Few compounds of Pa have been made, so a missing competing phase is likelier than usual.", "The gap in r²SCAN is typically 20 to 30% too narrow, by our tests.", "With spin–orbit coupling a gap in r²SCAN is usually too narrow, so it needn't be nearer the real one than the gap without."], "caution": "Some of these results are doubtful; see the notes after them.", "structure": {"cell": {"a": 8.052, "b": 11.171, "c": 4.074}, "sites": [["Na", "2a", 0, 0, 0], ["Na", "4f", 0.25, 0.25, 0.5], ["Pa", "2b", 0.5, 0, 0], ["S", "4h", 0.2743, 0, 0.5], ["S", "4i", 0, 0.2714, 0]], "relaxed_in": "r²SCAN", "starting_structure": "a calculated one from the Open Quantum Materials Database"}, "values": {"refractive_index_at_long_wavelengths": 2.2, "electronic_permittivity": 4.85, "refractive_index_at_589_nm": 2.34, "refractive_index_at_589_nm_by_polarisation": {"along a": 2.16, "along b": 2.45, "along c": 2.38}, "birefringence_at_long_wavelengths": 0.237, "birefringence_at_589_nm": 0.288, "abbe_number": 10, "onset_of_direct_absorption_at_1_per_μm_eV": 3.03, "onset_above_band_gap_eV": 0.24, "onset_of_direct_absorption_at_10_per_μm_eV": 3.16, "direct_absorption_at_589_nm_per_μm": 0, "efficiency_of_an_ideal_solar_cell_0.5_μm_thick_by_direct_absorption_percent": 4.4}, "ground_state": {"method": "r²SCAN", "program": "dft", "energy_above_hull_meV_per_atom": 29, "magnetic_order": "none"}, "notes_on_the_results": {"notes": ["Every transition is moved up by 0.96 eV, which makes the least direct gap 2.89 eV, as in HSE06. The band gap in HSE06 is 2.79 eV, and without phonons nothing is absorbed between the two.", "The transition across r²SCAN's least direct gap, at the zone-boundary point k = (0, 1, 0.5), is weak: its Kane energy 2|p|²/m is 0.03 eV, as a mean over polarisations (0.00 along a, 0.08 along b and 0.00 along c). The first transition at that point whose mean Kane energy is 1 eV or more lies 2.80 eV higher.", "The polarisations' onsets lie close together: their spread, from where one reaches 1 per μm to where all do, is 0.06 eV.", "Up to 10 eV, the mean ε₂, smoothed by 0.1 eV, has 6 peaks, of which the lowest in energy and the most prominent are 2.2 at 3.5 eV, 5.6 at 4.2 eV, 3.7 at 4.9 eV and 6.8 at 5.8 eV.", "Sunlight (AM1.5G) offers 3.2 mA/cm² above the band gap of 2.79 eV, of which a film 500 nm thick on a mirror, with no reflection at its front, absorbs 1.9 by direct transitions. With only the radiative loss of a perfect absorber with that gap, a film's efficiency would be 4.4%.", "Spin–orbit coupling, which is left out, narrows the least direct gap by 0.16 eV, and may move the onsets by as much. The Abbe number would be lower, with the edge so near to blue light.", "The remaining notes are on the crystal's structure and ground state.", "The crystal lies 29 meV per atom above another structure of this formula, one built by analogy with a form of Li₃PaS₄, in space group P2/c."]}, "run_times": {"this_property": ["HSE06 single point with band energies (8 atoms, 54 k-points, bands at 7 k-points): 43 s on 16 vCPUs (AMD EPYC).", "r²SCAN single point with independent-particle optics (8 atoms, 96 k-points, 24-point k-mesh for the optics, 79 bands, k·p interpolation between the k-points): 42 s on 4 vCPUs (Intel Xeon).", "r²SCAN single point with independent-particle optics (8 atoms, 96 k-points, 1 k-point for the optics, 27 empty bands): 13 s on 4 vCPUs (Intel Xeon).", "Together these used 15 vCPU-minutes."]}}